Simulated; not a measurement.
{"formula": "RbPO3", "space_group": "P2_1/c", "property": "Bader charges", "method": {"name": "r²SCAN, with Bader's analysis of the density", "program": "our DFT code", "known_error": "In our tests on over 100 crystals, our DFT code's and VASP's mean charges of an element differed by 0.01 e in the median, and by about 0.3 e at most, in perchlorates, where our DFT code's match a calculation with all the electrons."}, "notes": ["A Bader charge is not an oxidation state: in a salt it's usually smaller, and in an alloy it also counts how the atoms share the space.", "Our own script averages the atoms' charges, and gives any maximum of the density on a bond between two like atoms of a non-metal or metalloid to those atoms.", "The remaining notes are on the crystal's structure and ground state.", "The gap in r²SCAN is typically 20 to 30% too narrow, by our tests."], "values": {"mean_charges_e": {"Rb": 0.9, "P": 3.84, "O": -1.58}, "mean_basin_volumes_Å3": {"Rb": 27.0, "P": 3.0, "O": 17.7}}, "structure": {"cell": {"a": 6.49, "b": 4.234, "c": 13.142, "beta": 113.26}, "sites": [["Rb", "4e", 0.186, 0.1393, 0.4084], ["P", "4e", 0.3607, 0.507, 0.679], ["O", "4e", 0.1516, 0.1432, 0.1767], ["O", "4e", 0.3647, 0.6596, 0.5779], ["O", "4e", 0.4349, 0.7447, 0.2811]], "relaxed_in": "r²SCAN", "starting_structure": "a measured one from the Crystallography Open Database"}, "ground_state": {"method": "r²SCAN", "program": "our DFT code", "energy_above_hull_meV_per_atom": 0, "magnetic_order": "none"}, "run_times": {"this_property": ["Our DFT code, r²SCAN single point with Bader charges (20 atoms, 120 k-points): 16 s on 16 vCPUs (AMD EPYC)."]}}